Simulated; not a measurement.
{"formula": "BaCaLa2Ni", "space_group": "P4/mmm", "property": "Bader charges", "method": {"name": "r²SCAN, with Bader's analysis of the density", "program": "our DFT code", "known_error": "In our tests on over 100 crystals, our DFT code's and VASP's mean charges of an element differed by 0.01 e in the median, and by about 0.3 e at most, in perchlorates, where our DFT code's match a calculation with all the electrons."}, "notes": ["A Bader charge is not an oxidation state: in a salt it's usually smaller, and in an alloy it also counts how the atoms share the space.", "Our own script averages the atoms' charges, and gives any maximum of the density on a bond between two like atoms of a non-metal or metalloid to those atoms.", "Electrons between the atoms, as in an electride, count as an atom's unless the density has a maximum there."], "structure": {"cell": {"a": 5.584, "c": 6.02}, "sites": [["Ba", "1a", 0, 0, 0], ["Ca", "1c", 0.5, 0.5, 0], ["La", "2e", 0, 0.5, 0.5], ["Ni", "1d", 0.5, 0.5, 0.5]], "relaxed_in": "r²SCAN", "starting_structure": "a calculated one from the Alexandria database"}, "values": {"mean_charges_e": {"Ba": 0.52, "Ca": 1.16, "La": 0.21, "Ni": -2.11}, "mean_basin_volumes_Å3": {"Ba": 41.6, "Ca": 20.1, "La": 44.4, "Ni": 37.2}}, "ground_state": {"method": "r²SCAN", "program": "our DFT code", "energy_above_hull_meV_per_atom": 90, "magnetic_order": "none"}, "run_times": {"this_property": ["Our DFT code, r²SCAN single point with Bader charges (5 atoms, 490 k-points): 23 s on 4 vCPUs (Intel Xeon)."]}}